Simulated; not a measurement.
{"formula": "ScZr3Pd4", "space_group": "I4/mmm", "property": "plasma frequency and Fermi velocity", "method": {"name": "r²SCAN", "program": "The DFT code and BoltzTraP2 26.3.1", "known_error": "In our tests on 28 metals, its plasma frequencies missed the measured ones by 13% in the median and were mostly too high, most of all in the magnets Fe and FeSn, at 1.7 and 2.6 times the measured."}, "notes": ["The sums over the Fermi surface are at 300 K, without spin–orbit coupling. The plasma frequency is Drude's, unscreened. All electrons are taken to have one mean free path λ, which isn't calculated. Correlations that make electrons heavier are left out.", "These are the figures of the magnetic order that is given, and can change much with that order."], "caution": "Some of these results are doubtful; see the notes after them.", "values": {"plasma_frequency_eV": 4.99, "rms_fermi_velocity_1e5_m_per_s": 4.62, "resistivity_times_mean_free_path_1e-16_ohm_m2": 9.66, "lowest_plasma_frequency_eV": 4.22, "highest_plasma_frequency_eV": 5.33, "resistivity_times_mean_free_path_along_best_axis_1e-16_ohm_m2": 8.4, "resistivity_times_mean_free_path_along_worst_axis_1e-16_ohm_m2": 13.8}, "structure": {"cell": {"a": 4.587, "c": 14.015}, "sites": [["Sc", "2a", 0, 0, 0], ["Zr", "2b", 0, 0, 0.5], ["Zr", "4e", 0, 0, 0.2474], ["Pd", "8g", 0, 0.5, 0.1156]], "relaxed_in": "r²SCAN", "starting_structure": "a calculated one from the Alexandria database"}, "ground_state": {"method": "r²SCAN", "program": "dft", "energy_above_hull_meV_per_atom": 77, "magnetic_order": "antiferromagnetic", "kind_of_order_is_decided_in_this_method": false}, "notes_on_the_results": {"notes": ["The plasma frequency is 5.33 eV in the ab plane and 4.22 along c, with a root mean square of 4.99. On their own k-mesh, these sums have 0.82 states per eV and atom at the Fermi level.", "The resistivity times λ is 8.40 × 10⁻¹⁶ Ω m² in the ab plane and 13.8 along c, with a harmonic mean of 9.66.", "A check of the slopes at some points suggests that the interpolation makes the plasma frequency about 4% too low.", "The remaining notes are on the crystal's structure and ground state.", "The magnetic order is undecided, since the lowest states are too close to rank with confidence. DFT often gives a metal weak moments that the real one lacks, so this one's may not be real."]}, "run_times": {"this_property": ["r²SCAN single point with band energies, 48 runs (16 atoms, 392 k-points, spin-polarised): from 27 s (bands at 40 k-points) to 3.5 min (bands at 320 k-points) on 16 vCPUs, summing to 71 min.", "BoltzTraP2, band interpolation and Boltzmann transport, 6 runs (16 atoms, 28 bands): from 4 s (40 irreducible k-points) to 95 s (3,045 irreducible k-points) on 4 vCPUs (AMD EPYC), summing to 2.3 min.", "BoltzTraP2, band interpolation and Boltzmann transport (16 atoms, 28 bands, 8,265 irreducible k-points): 6.3 min on 32 vCPUs (AMD EPYC).", "Together these used 23 vCPU-hours."]}}